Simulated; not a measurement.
{"formula": "Zr2Pt2Al", "space_group": "P4/mbm", "property": "relaxed structure and formation energy", "method": {"name": "r²SCAN", "program": "dft", "known_error": "On alloys and other crystals with few anions or none in our tests, it missed measured formation enthalpies by 0.05 eV per atom and volumes by 1.5% on average. Its competing phases and elements may have used any of our builds. Put on one zero, their energies agreed within 0.13 meV per atom in nine of ten, but about one magnetic run in fifty ended in another state."}, "notes": ["A learned potential took the relaxation's first steps, and DFT finished it. No distortion of lower symmetry was looked for, except any that an order of spins or orbitals brings, so the crystal may be unstable against one.", "The values with spin–orbit coupling rest on a further run, with no atom moved. All the others leave it out.", "The hull is built from a list of measured and predicted phases of these elements, in the same method. Most of those were relaxed by a learned potential and then loosely by DFT, which in a few left the potential's cell as it was.", "In our tests the cohesive energies of 22 transition metals missed by 0.4 eV per atom on average, and a compound carries its elements' errors in proportion.", "The states at the Fermi level are averaged over about 0.1 eV.", "The formation energy is relative to ω-Zr (lower in r²SCAN than its usual form), fcc Pt and fcc Al.", "Our list of phases has no other structure of this formula, so none was compared."], "values": {"formation_energy_eV_per_atom": -1.042, "energy_above_hull_meV_per_atom": 125, "cohesive_energy_eV_per_atom": 6.31, "band_gap_eV": 0.0, "states_at_fermi_level_per_eV_per_atom": 0.54, "unenhanced_sommerfeld_coefficient_mJ_per_K2_per_mol_of_atoms": 1.26, "density_g_per_cm3": 10.61, "volume_Å3_per_atom": 18.76, "magnetic_order": "none", "formation_energy_with_spin_orbit_eV_per_atom": -1.034, "band_gap_with_spin_orbit_eV": 0.0, "states_at_fermi_level_with_spin_orbit_per_eV_per_atom": 0.55, "dimensions_of_bonding": 3, "is_polar": false, "nearest_neighbours_Å": {"Zr–Pt": 2.68, "Pt–Al": 2.87}, "neighbours": {"Zr": "6 Pt (2 at 2.68 and 4 at 2.84 Å), 4 Al at 3.23 Å and 3 Zr (2 at 3.46 and 1 at 3.56 Å)", "Pt": "6 Zr (2 at 2.68 and 4 at 2.84 Å), 1 Pt at 2.77 Å and 2 Al at 2.87 Å", "Al": "4 Pt at 2.87 Å and 8 Zr at 3.23 Å"}, "shortest_distances_of_other_pairs_Å": {"Al–Al": 3.46}, "lowest_mixture_of_other_formulas": [{"formula": "ZrPtAl", "space_group": "P-62c", "share_of_atoms": 0.6, "formation_energy_eV_per_atom": -1.139, "structure_is_from": "the Materials Project"}, {"formula": "ZrPt", "space_group": "Cmcm", "share_of_atoms": 0.4, "formation_energy_eV_per_atom": -1.207, "structure_is_from": "the Materials Project"}], "energy_above_that_mixture_meV_per_atom": 125}, "structure": {"cell": {"a": 7.363, "c": 3.461}, "sites": [["Zr", "4g", 0.171, 0.671, 0], ["Pt", "4h", 0.3671, 0.8671, 0.5], ["Al", "2b", 0, 0, 0.5]], "relaxed_in": "r²SCAN", "before_relaxation": {"source": "a calculated one from the Alexandria database", "space_group": "P4/mbm", "cell": {"a": 7.436, "c": 3.452}, "sites": [["Zr", "4g", 0.1712, 0.6712, 0], ["Pt", "4h", 0.3677, 0.8677, 0.5], ["Al", "2b", 0, 0, 0.5]]}}, "notes_on_the_results": {"notes": ["No lower state came from starting with parallel or opposed spins."]}, "run_times": {"relaxation_and_ground_state": ["The learned potential PET-MAD, first guess at the structure, which DFT may not use (10 atoms): 9 s on 4 vCPUs (AMD EPYC).", "r²SCAN single point, 9 runs (10 atoms): from 10 s (160 k-points, light settings) to 40 s (160 k-points, spin-polarised, light settings) on 4 vCPUs (Intel Xeon), summing to 3.0 min.", "r²SCAN single point, 3 runs (20 atoms, 96 k-points, spin-polarised, light settings): 6 to 9 s each on 16 vCPUs (AMD EPYC), summing to 21 s.", "r²SCAN relaxation (10 atoms, 192 k-points, 5 steps): 24 s on 4 vCPUs (Intel Xeon).", "r²SCAN relaxation (10 atoms, 448 k-points, 5 steps): 6 s on 16 vCPUs (AMD EPYC).", "r²SCAN single point with band energies (10 atoms, 224 k-points, bands at 138 k-points): 4 s on 16 vCPUs (AMD EPYC).", "r²SCAN single point with density of states (10 atoms, 108 k-points, 864-point k-mesh for the density of states): 38 s on 4 vCPUs (Intel Xeon).", "r²SCAN+SOC single point with density of states (10 atoms, 108 k-points, 864-point k-mesh for the density of states): 27 s on 16 vCPUs (Intel Xeon).", "Together these used 32 vCPU-minutes."]}}